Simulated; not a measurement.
{"formula": "Sc6GeSe5", "space_group": "C2/m", "property": "orbital make-up of the electronic states", "method": {"name": "r²SCAN, with Löwdin's projections of the states", "program": "our DFT code", "known_error": "In our tests on 61 crystals, our DFT code and VASP agreed within 0.05 eV on a centre and 1 point on a share nine times in ten, but another choice of orbitals often changes a share by 10 to 60% of itself, and typically moves a centre by 0.1 eV, or by 0.3 for an early metal's d and 0.7 for a metal's p."}, "notes": ["Our DFT code projects the states on free atoms' orbitals, made orthogonal by Löwdin's method, and our own script averages over energy, so counts and shares are approximate.", "A shell's centre is the mean energy of the middle 80% of its filled states, over all its element's atoms, and its marks are the means around their 10% and 90% points. Its count includes its share of the bonds, so a formally empty shell has one too.", "Energies are from the Fermi level, and states are counted down to −17 eV. A shell may have gaps between its marks, so its centre is a mean and needn't be a level. Weight in a distant band can pull a mark far out, and the centre too.", "Densities of states are of both spins, and are converged to about 5%, except beside narrow peaks and in dips. Those at the Fermi level are averaged over about 0.1 eV, so beside a steep edge they take in its tail.", "The rest of the states lies in shells that aren't named, such as most elements' outer s, or in no orbital, as between the atoms. Most metals' empty p shells aren't projected on, so their neighbours' counts and shares take in part of that weight.", "The d shell of Sc is wide enough to take in part of the neighbours' states, so its weight in the filled states and at the Fermi level can be too high.", "These states are calculated without spin–orbit coupling, which would split Se 4p."], "structure": {"cell": {"a": 6.708, "b": 11.624, "c": 6.71, "beta": 109.44}, "sites": [["Sc", "4i", 0.2393, 0, 0.7583], ["Sc", "8j", 0.2404, 0.1602, 0.2417], ["Ge", "2a", 0, 0, 0], ["Se", "2d", 0, 0.5, 0.5], ["Se", "4g", 0, 0.3338, 0], ["Se", "4h", 0, 0.1699, 0.5]], "relaxed_in": "r²SCAN", "starting_structure": "a calculated one from the Alexandria database"}, "values": {"filled_shells": {"Sc 3d": {"electrons_per_atom": 1.9, "centre_eV": -3.19, "lower_mark_eV": null, "upper_mark_eV": -0.3}, "Ge 4s": {"electrons_per_atom": 1.4, "centre_eV": -9.21, "lower_mark_eV": -9.3, "upper_mark_eV": -7.4}, "Ge 4p": {"electrons_per_atom": 3.4, "centre_eV": -2.54, "lower_mark_eV": -5.1, "upper_mark_eV": -2.1}, "Se 4p": {"electrons_per_atom": 4.8, "centre_eV": -5.09, "lower_mark_eV": -6.4, "upper_mark_eV": -3.9}}, "states_at_the_fermi_level_per_eV_per_atom": 0.51, "mean_states_per_eV_per_atom_in_ranges_from_the_fermi_level": {"−1.5 to 0 eV": 0.22, "−0.3 to 0 eV": 0.44, "0 to 0.3 eV": 0.51, "0 to 1.5 eV": 1.09}, "shares_at_the_fermi_level_percent": {"Sc 3d": 88, "Se 4p": 5, "Ge 4p": 1, "the rest": 6}, "states_at_the_fermi_level_per_eV_per_atom_of_its_element": {"Sc 3d": 0.89, "Ge 4s": 0.003, "Ge 4p": 0.066, "Se 4p": 0.06}}, "ground_state": {"method": "r²SCAN", "program": "our DFT code", "energy_above_hull_meV_per_atom": 0, "magnetic_order": "none"}, "notes_on_the_results": {"notes": ["Part of Sc 3d lies far down, among the s bands, which pull its lower mark down to −8.5 eV, so that isn't given as a value.", "Within 1.5 eV of the Fermi level the density of states, per eV and atom and averaged over about 0.1 eV, is highest (2.23) at the upper end of that range. Within 1.5 eV of the Fermi level it is lowest (0.026) at the lower end of that range."]}, "run_times": {"this_property": ["Our DFT code, r²SCAN single point with density of states (12 atoms, 294 k-points, 1,584-point k-mesh for the density of states): 49 s on 16 vCPUs (AMD EPYC)."]}}